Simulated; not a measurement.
{"formula": "Ga2SeS", "space_group": "P-3m1", "property": "relaxed structure and formation energy", "method": {"name": "r²SCAN+rVV10", "program": "dft", "known_error": "On layered crystals in our tests, it missed measured formation enthalpies by 0.08 eV per atom and volumes by 1.9% on average. Its competing phases and elements may have used one too. Put on one zero, their energies agreed within 0.13 meV per atom in nine of ten, but about one magnetic run in fifty ended in another state."}, "notes": ["A learned potential took the relaxation's first steps, and DFT finished it. No distortion of lower symmetry was looked for, except any that an order of spins or orbitals brings, so the crystal may be unstable against one.", "The hull is built from a list of measured and predicted phases of these elements, in the same method. Most of those were relaxed by a learned potential and then loosely by DFT, which in a few left the potential's cell as it was.", "A label such as Ga1 counts that element's sites, in the structure's order.", "The formation energy is relative to α-Ga, trigonal Se and orthorhombic S₈.", "Our list of phases has no other structure of this formula, so none was compared.", "The relaxed crystal is itself among the listed phases, one from the Materials Project.", "The gap in r²SCAN+rVV10 is typically 20 to 30% too narrow, by our tests."], "values": {"formation_energy_eV_per_atom": -0.714, "energy_above_hull_meV_per_atom": 11, "cohesive_energy_eV_per_atom": 3.67, "band_gap_eV": 1.7, "gap_is_direct": false, "least_direct_gap_eV": 1.79, "density_g_per_cm3": 4.51, "volume_Å3_per_atom": 23.05, "magnetic_order": "none", "dimensions_of_bonding": 2, "is_polar": false, "nearest_neighbours_Å": {"Ga–S": 2.35, "Ga–Se": 2.43}, "neighbours": {"Ga1": "3 S at 2.35 Å and 1 Ga at 2.43 Å [GaS₃, with angles of 102°]", "Ga2": "3 Se at 2.43 Å and 1 Ga at 2.43 Å [GaSe₃, with angles of 98°]", "Se": "3 Ga at 2.43 Å", "S": "3 Ga at 2.35 Å"}, "lowest_mixture_of_other_formulas": [{"formula": "GaS", "space_group": "P6_3/mmc", "share_of_atoms": 0.5, "formation_energy_eV_per_atom": -0.774, "structure_is_from": "the Materials Project"}, {"formula": "GaSe", "space_group": "R3m", "share_of_atoms": 0.5, "formation_energy_eV_per_atom": -0.676, "structure_is_from": "the Materials Project"}], "energy_above_that_mixture_meV_per_atom": 11}, "structure": {"cell": {"a": 3.668, "c": 15.828}, "sites": [["Ga", "2d", "1/3", "2/3", 0.1655], ["Ga", "2d", "1/3", "2/3", 0.3193], ["Se", "2d", "1/3", "2/3", 0.6051], ["S", "2d", "1/3", "2/3", 0.8996]], "relaxed_in": "r²SCAN+rVV10", "before_relaxation": {"source": "a calculated one from the Materials Project", "space_group": "P-3m1", "cell": {"a": 3.727, "c": 16.273}, "sites": [["Ga", "2d", "1/3", "2/3", 0.1708], ["Ga", "2d", "1/3", "2/3", 0.3227], ["Se", "2d", "1/3", "2/3", 0.603], ["S", "2d", "1/3", "2/3", 0.8926]]}}, "notes_on_the_results": {"notes": ["Through its 3 S, Ga1 shares corners with 6 Ga (Ga–S–Ga 102°). Through its 3 Se, Ga2 shares corners with 6 Ga (Ga–Se–Ga 98°).", "The strongest bonds, judged by their lengths, form layers, and the shortest contact between those is S–S at 3.82 Å.", "No moments survive from a start with parallel spins.", "The band gap is indirect, from Γ to M. The least direct gap lies at Γ."]}, "run_times": {"relaxation_and_ground_state": ["r²SCAN+rVV10 single point (8 atoms, 72 k-points, spin-polarised): 10 s on 4 vCPUs (AMD EPYC).", "r²SCAN+rVV10 relaxation (8 atoms, 72 k-points, 7 steps): 17 s on 4 vCPUs (AMD EPYC).", "r²SCAN+rVV10 relaxation (8 atoms, 300 k-points, 5 steps): 9 s on 16 vCPUs (AMD EPYC).", "r²SCAN+rVV10 single point with band energies, 2 runs (8 atoms, 72 k-points): 7 s (bands at 8 k-points) and 13 s (bands at 38 k-points) on 4 vCPUs (AMD EPYC).", "Together these used 5.5 vCPU-minutes."]}}